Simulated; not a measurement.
{"formula": "MgHfN2", "space_group": "I4_1/amd", "property": "Seebeck coefficient against doping and temperature", "of": {"carriers": "holes"}, "method": {"name": "Boltzmann equation at a constant relaxation time, on r²SCAN's bands with spin–orbit coupling", "program": "The DFT code and BoltzTraP2 26.3.1"}, "notes": ["BoltzTraP2 interpolated the bands from 114 k-points that symmetry leaves distinct, and misses further points near the edges by about 1 meV.", "Each mass is that of one parabolic band with as many holes and the same conductivity or Seebeck coefficient.", "The values without an axis are for grains of all orientations side by side.", "While one sign of carrier conducts, the coefficient depends on how the relaxation time changes with energy, and not on its length. The second set of values has scattering in proportion to the density of states, which in doped crystals missed measurements by more, nearly always falling short, and sometimes had the wrong sign.", "Doping only moves the Fermi level in the static crystal's bands, which is crude at 10²¹ per cm³. Phonon drag and polarons are left out, and whether the crystal can be so doped or so heated isn't calculated.", "The remaining notes are on the crystal's structure and ground state.", "The gap in r²SCAN is typically 20 to 30% too narrow, by our tests."], "caution": "Some of these results are doubtful; see the notes after them.", "structure": {"origin_choice": 2, "cell": {"a": 4.418, "c": 9.142}, "sites": [["Mg", "4a", 0, 0.75, 0.125], ["Hf", "4b", 0, 0.25, 0.375], ["N", "8e", 0, 0.25, 0.1353]], "relaxed_in": "r²SCAN", "starting_structure": "a calculated one from the Open Quantum Materials Database"}, "values": {"net_doping_per_cm3": [1e+18, 1e+19, 1e+20, 1e+21], "seebeck_coefficient_microvolt_per_K": {"300 K": [468, 278, 121, 47], "600 K": [590, 394, 213, 92], "900 K": [658, 470, 281, 134]}, "seebeck_coefficient_with_scattering_by_density_of_states_microvolt_per_K": {"300 K": [371, 190, 65, 18], "600 K": [496, 302, 131, 36], "900 K": [528, 370, 186, 56]}, "seebeck_coefficient_by_axis_microvolt_per_K": {"a": {"300 K": [459, 270, 119, 49], "600 K": [587, 391, 213, 95], "900 K": [656, 471, 283, 138]}, "c": {"300 K": [496, 300, 126, 43], "600 K": [596, 399, 213, 84], "900 K": [662, 466, 275, 123]}}, "conductivity_over_relaxation_time_1e18_per_ohm_m_s": {"300 K": [0.047, 0.46, 4.1, 33], "600 K": [0.04, 0.4, 3.8, 32], "900 K": [0.036, 0.36, 3.5, 31]}, "conductivity_over_relaxation_time_by_axis_1e18_per_ohm_m_s": {"a": {"300 K": [0.053, 0.51, 4.3, 35], "600 K": [0.043, 0.42, 4.0, 35], "900 K": [0.039, 0.39, 3.8, 34]}, "c": {"300 K": [0.035, 0.36, 3.6, 28], "600 K": [0.034, 0.34, 3.3, 27], "900 K": [0.031, 0.31, 3.0, 26]}}, "undoped_seebeck_coefficient_microvolt_per_K": {"600 K": -420, "900 K": -298}, "undoped_seebeck_coefficient_with_scattering_by_density_of_states_microvolt_per_K": {"600 K": -835, "900 K": -609}, "undoped_seebeck_coefficient_by_axis_microvolt_per_K": {"a": {"600 K": -540, "900 K": -383}, "c": {"600 K": 365, "900 K": 266}}, "undoped_conductivity_over_relaxation_time_1e18_per_ohm_m_s": {"600 K": 7.8e-05, "900 K": 0.0059}, "undoped_conductivity_over_relaxation_time_by_axis_1e18_per_ohm_m_s": {"a": {"600 K": 0.0001, "900 K": 0.0076}, "c": {"600 K": 3.1e-05, "900 K": 0.0023}}, "undoped_carriers_of_each_sign_per_cm3": {"600 K": 570000000000000.0, "900 K": 4.5e+16}, "fermi_level_below_the_valence_band_top_eV": {"300 K": [-0.07, 0.0, 0.09, 0.3], "600 K": [-0.21, -0.09, 0.05, 0.28], "900 K": [-0.38, -0.2, -0.01, 0.26]}, "conductivity_mass_in_electron_masses": {"300 K": [0.6, 0.62, 0.69, 0.85], "600 K": [0.7, 0.71, 0.75, 0.87], "900 K": [0.78, 0.78, 0.8, 0.9]}, "seebeck_mass_in_electron_masses": {"300 K": [0.82, 0.85, 0.98, 1.6], "600 K": [1.1, 1.1, 1.2, 1.6], "900 K": [1.3, 1.3, 1.3, 1.7]}, "highest_power_factor_over_relaxation_time_1e10_W_per_m_K2_s": {"300 K": 7.4, "600 K": 27, "900 K": 56}, "doping_at_that_power_factor_per_cm3": {"300 K": 7e+20, "600 K": 1e+21, "900 K": 1e+21}, "seebeck_coefficient_at_that_power_factor_microvolt_per_K": {"300 K": 54, "600 K": 92, "900 K": 134}, "with_a_coefficient_of_at_least_100_microvolt_per_K": {"highest_power_factor_over_relaxation_time_1e10_W_per_m_K2_s": {"300 K": 6.1, "600 K": 27}, "doping_at_that_power_factor_per_cm3": {"300 K": 2e+20, "600 K": 8e+20}, "seebeck_coefficient_at_that_power_factor_microvolt_per_K": {"300 K": 101, "600 K": 101}}, "gap_of_these_bands_eV": 1.13}, "ground_state": {"method": "r²SCAN", "program": "dft", "energy_above_hull_meV_per_atom": 0, "magnetic_order": "none"}, "notes_on_the_results": {"notes": ["The bands have a gap of 1.13 eV, against a gap of 1.19 eV without spin–orbit coupling.", "Within 0.3 eV of their top, the valence bands have maxima at Γ (one valley), at Γ (one valley, 0.03 eV lower) and at Γ (one valley, 0.17 eV lower).", "At 900 K and light doping, the undoped crystal's own electrons and holes shrink the second set's values, which then hang on the gap.", "The undoped values hang on the gap, and the coefficient above all on the assumption that electrons and holes have the same relaxation time. At 600 and 900 K they hold only for a perfect crystal, since a real one's defects can outnumber so few carriers. At 600 K the coefficient can be tens of μV/K off, since the sums count no state over 18 kT from the Fermi level. At 300 K the gap is too wide for the sums to give them.", "The highest power factor is sought among the dopings of 10¹⁷ to 10²¹ per cm³ that give the coefficient the carriers' own sign, and leave the Fermi level within 0.5 eV of the gap. At 600 and 900 K it is still rising at one of those limits. At 300 and 600 K its coefficient is under 100 μV/K in size, so the carriers' own conduction of heat would leave a poor thermoelectric."], "on_the_method": {"known_error": "In our only tests with gaps over 1 eV in r²SCAN, on three oxides and TiCoSb, whose gaps reach 2.2 eV, it fell short of all 14 measured coefficients, typically by a third."}}, "run_times": {"this_property": ["r²SCAN+SOC single point with band energies, 3 runs (8 atoms, 5×5×5 k-mesh): from 5 s (bands at 39 k-points) to 9 s (bands at 51 k-points) on 16 vCPUs (AMD EPYC), summing to 20 s.", "BoltzTraP2, band interpolation and Boltzmann transport (8 atoms, 7 bands, 114 irreducible k-points): 4 s on 4 vCPUs (AMD EPYC).", "BoltzTraP2, band interpolation and search for valleys (8 atoms, 7 bands, 114 irreducible k-points): 3 s on 4 vCPUs (AMD EPYC).", "Together these used 5.8 vCPU-minutes."]}}